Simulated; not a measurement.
{"formula": "V2CrCo", "space_group": "P4/mmm", "property": "magnetic moments under pressure", "method": {"name": "r²SCAN, from cells of slightly less and more volume with the shape and atoms relaxed, at 0 K", "program": "dft", "known_error": "In our tests of r²SCAN on three strongly magnetic metals, the net moment's fall with pressure was within 12% of the measured one in two of them, but three times too small in YFe₂, and in 29 crystals whose d ln m/d ln V was 1 or more, another meta-GGA found no magnetic order in half, and typically differed by a factor of two in the rest."}, "notes": ["The remaining notes are on the crystal's structure and ground state.", "r²SCAN puts the magnetic metals Cr, Fe and Co too low in energy beside many of their compounds, so one that has been made can seem unstable, most of all where that element is among its competing phases.", "r²SCAN can give a metal moments that are too large, or that the real one lacks, and can choose the wrong order."], "structure": {"cell": {"a": 4.084, "c": 2.914}, "sites": [["V", "2e", 0, 0.5, 0.5], ["Cr", "1a", 0, 0, 0], ["Co", "1c", 0.5, 0.5, 0]], "relaxed_in": "r²SCAN", "starting_structure": "a calculated one from the Alexandria database"}, "values": {"log_moment_slope_with_log_volume": 4.64, "hydrostatic_bulk_modulus_GPa": 173}, "ground_state": {"method": "r²SCAN", "program": "dft", "energy_above_hull_meV_per_atom": 42, "magnetic_order": "ferrimagnetic"}, "notes_on_the_results": {"notes": ["With 2% less and more volume (steps of 0.02 in ln V), and the shape and atoms relaxed, in the same magnetic order, the pressure changes by +3.60 and −3.32 GPa, which is a bulk modulus of 173 GPa. Each 1% of volume changes a by 0.32% and c by 0.36%.", "The integral of the spin density's size, which is 1.02 μB per atom, changes by −9.94% when squeezed and by +8.61% when stretched, so d ln m/d ln V is 4.64. The net moment changes by −0.007 and +0.009 μB per formula unit."]}, "run_times": {"this_property": ["r²SCAN relaxation in a fixed cell, 5 runs (4 atoms, 4,096 k-points, spin-polarised, 1 step): 13 to 16 s each on 16 vCPUs (Intel Xeon), summing to 72 s."]}}